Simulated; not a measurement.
{"formula": "HfTe2", "space_group": "R-3m", "property": "relaxed structure and formation energy", "method": {"name": "r²SCAN+rVV10", "program": "dft", "known_error": "On layered crystals in our tests, it missed measured formation enthalpies by 0.08 eV per atom and volumes by 1.9% on average. Its competing phases and elements may have used any of our builds. Put on one zero, their energies agreed within 0.13 meV per atom in nine of ten, but about one magnetic run in fifty ended in another state."}, "notes": ["The values with spin–orbit coupling rest on a further run, with no atom moved. All the others leave it out.", "The hull is built from a list of measured and predicted phases of these elements, in the same method. Most of those were relaxed by a learned potential and then loosely by DFT, which in a few left the potential's cell as it was.", "In our tests the cohesive energies of 22 transition metals missed by 0.4 eV per atom on average, and a compound carries its elements' errors in proportion.", "The states at the Fermi level are averaged over about 0.1 eV.", "The formation energy is relative to hcp Hf and trigonal Te."], "structure": {"cell": {"a": 3.976, "c": 20.884}, "sites": [["Hf", "3a", 0, 0, 0], ["Te", "6c", 0, 0, 0.2497]], "relaxed_in": "r²SCAN+rVV10", "before_relaxation": {"source": "a calculated one from the Alexandria database", "space_group": "C2/m", "cell": {"a": 6.878, "b": 3.975, "c": 7.665, "beta": 103.92}, "sites": [["Hf", "2a", 0, 0, 0], ["Te", "4i", 0.2698, 0, 0.7619]]}}, "values": {"formation_energy_eV_per_atom": -0.969, "energy_above_hull_meV_per_atom": 12, "cohesive_energy_eV_per_atom": 4.87, "band_gap_eV": 0.0, "states_at_fermi_level_per_eV_per_atom": 0.15, "unenhanced_sommerfeld_coefficient_mJ_per_K2_per_mol_of_atoms": 0.35, "density_g_per_cm3": 7.56, "volume_Å3_per_atom": 31.76, "magnetic_order": "none", "formation_energy_with_spin_orbit_eV_per_atom": -0.965, "band_gap_with_spin_orbit_eV": 0.0, "states_at_fermi_level_with_spin_orbit_per_eV_per_atom": 0.2, "dimensions_of_bonding": 2, "is_polar": false, "nearest_neighbours_Å": {"Hf–Te": 2.88}, "neighbours": {"Hf": "6 Te at 2.88 Å [HfTe₆ octahedron]", "Te": "3 Hf at 2.88 Å"}, "shortest_distances_of_other_pairs_Å": {"Hf–Hf": 3.98}, "lowest_mixture_of_other_formulas": [{"formula": "Hf5Te8", "space_group": "C2/m", "share_of_atoms": 0.619, "formation_energy_eV_per_atom": -0.935, "structure_is_by_analogy": true}, {"formula": "HfTe3", "space_group": "P2_1/m", "share_of_atoms": 0.381, "formation_energy_eV_per_atom": -0.728, "structure_is_from": "the Materials Project"}], "energy_above_that_mixture_meV_per_atom": -113}, "notes_on_the_results": {"notes": ["DFT reaches this structure both by itself and after a learned potential has taken the relaxation's first steps. No distortion of lower symmetry was looked for, except any that an order of spins or orbitals brings, so the crystal may be unstable against one.", "The crystal's relaxation began in space group C2/m with 3 atoms in the primitive cell, and ended within 0.03 Å of the higher symmetry of space group R-3m.", "Through its 6 Te, Hf shares edges with 6 Hf.", "The strongest bonds, judged by their lengths, form layers, and the shortest contact between those is Te–Te at 4.16 Å.", "The crystal lies 12 meV per atom above another structure of this formula, one from the Materials Project in space group P-3m1. That structure has a formation energy of −0.981 eV per atom and 30.8 Å³ per atom, and is listed with 3 atoms in its primitive cell. On its own mesh of k-points, that structure's gap is zero in r²SCAN+rVV10. The Materials Project or the COD lists a sample in that space group.", "No lower state came from starting with parallel spins.", "It has no gap, as the valence and conduction bands overlap, by at least 0.29 eV.", "With spin–orbit coupling it has no gap, as the valence and conduction bands overlap by at least 0.63 eV. Without it there is none, as they overlap by at least 0.29 eV. The two overlaps come from different k-points, so a change in them needn't all be the coupling's."]}, "run_times": {"relaxation_and_ground_state": ["The learned potential PET-MAD, first guess at the structure, which DFT may not use (3 atoms): 13 s on 4 vCPUs (Intel Xeon).", "r²SCAN+rVV10 single point, 5 runs (3 atoms): from 8 s (100 k-points, spin-polarised) to 11 s (375 k-points, spin-polarised, light settings) on 4 vCPUs (AMD EPYC), summing to 45 s.", "r²SCAN+rVV10 relaxation, 3 runs (3 atoms): from 11 s (400 k-points, 7 steps) to 26 s (2,312 k-points, 7 steps) on 16 vCPUs (AMD EPYC), summing to 49 s.", "r²SCAN+rVV10 relaxation, 2 runs (3 atoms, 5 steps): 11 s (147 k-points) and 12 s (192 k-points) on 4 vCPUs (AMD EPYC).", "r²SCAN+rVV10 single point with band energies, 2 runs (3 atoms, 500 k-points): 11 s (bands at 614 k-points) and 20 s (bands at 2,136 k-points) on 16 vCPUs (AMD EPYC).", "r²SCAN+rVV10 single point with band energies, 2 runs (3 atoms, 500 k-points): 9 s (bands at 15 k-points) and 10 s (bands at 32 k-points) on 4 vCPUs (AMD EPYC).", "r²SCAN+rVV10 single point with density of states (3 atoms, 1,575 k-points): 15 s on 16 vCPUs (AMD EPYC).", "r²SCAN+rVV10+SOC single point with density of states (3 atoms, 1,575 k-points): 31 s on 16 vCPUs (AMD EPYC).", "r²SCAN+rVV10+SOC single point with band energies (3 atoms, 1,575 k-points, bands at 10 k-points): 34 s on 16 vCPUs (AMD EPYC).", "Together these used 49 vCPU-minutes."]}}